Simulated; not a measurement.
{"formula": "GeAt4O12", "space_group": "P-1", "property": "point defect", "of": {"defect": "interstitial Ge"}, "method": {"name": "r²SCAN supercell at one k-point, searched from several starting structures in PBEsol, corrected for its size, and set against HSE06's band edges", "program": "VASP 6.6.1, with our DFT code for the band edges and the permittivity, and pydefect 0.10.1 for the correction", "known_error": "This sort of defect wasn't checked systematically, but donors' levels deeper than 0.1 eV were 0.4 eV from measured ones on average, and anion vacancies' 0.6 eV; formation energies were 0.5 eV off for Schottky and Frenkel pairs, nearly all in halides, and a like calculation of neutral oxygen vacancies was 0.8 eV off."}, "notes": ["Charges from +4 to 0 were calculated, in a supercell of 68 atoms whose images lie 10.1 Å apart. There, at one mean-value k-point, away from Γ, VASP relaxed 19 defect structures with PBEsol, and then, with r²SCAN, the best at each charge that the defect held. A relaxation stops, often at its first step in the second functional, once it is predicted to gain under 4 meV more in the first or 8 meV in the second, and that gain is counted. One that runs out of steps may have up to 50 meV left. The size correction (after Kumagai and Oba) uses a static permittivity of 14 to 34 by axis.", "The band edges are HSE06's, by our DFT code, 3.3 eV apart. Aligned by the mean electrostatic potential, HSE06's valence-band top lies 0.57 eV below r²SCAN's, and its conduction-band bottom 0.25 eV above r²SCAN's, whose gap is 2.48 eV with the supercell's settings. These values leave out spin–orbit coupling, which narrows the ground state's gap by 0.44 eV. Unless it is said below, a deep level stays put while those edges move, so its depth changes by that edge's shift.", "Each charge's spin was chosen at a k-point that splits degenerate levels, and in PBEsol unless another came close there, so a higher one may be the true one. Only its likeliest places were calculated, so a lower one may have been missed. Only the nearest neighbours are listed, so longer bonds may be left out.", "The remaining notes are on the crystal's structure and ground state.", "Nearly all the compounds of At from which the hull is built are copies of like elements' compounds, so a missing competing phase is likelier than usual.", "Spin–orbit coupling, left out unless a result names it, is strong in At. In our r²SCAN tests it raised four astatides' formation energies by 0.2 eV per At atom, lowered KAtF₄'s by as much, and narrowed the astatides' gaps by up to 0.9 eV.", "The gap in r²SCAN is typically 20 to 30% too narrow, by our tests.", "With spin–orbit coupling a gap in r²SCAN is usually too narrow, so it needn't be nearer the real one than the gap without."], "caution": "Some of these results are doubtful; see the notes after them.", "structure": {"cell": {"a": 5.065, "b": 6.019, "c": 8.132, "alpha": 88.39, "beta": 87.1, "gamma": 89.83}, "sites": [["Ge", "1a", 0, 0, 0], ["At", "2i", 0.0113, 0.7181, 0.3345], ["At", "2i", 0.4894, 0.7794, 0.728], ["O", "2i", 0.1593, 0.2391, 0.8773], ["O", "2i", 0.1894, 0.0426, 0.1934], ["O", "2i", 0.179, 0.5712, 0.6087], ["O", "2i", 0.2694, 0.1092, 0.5484], ["O", "2i", 0.2723, 0.8001, 0.9319], ["O", "2i", 0.3437, 0.4954, 0.2167]], "relaxed_in": "r²SCAN", "starting_structure": "a guess, made by putting other elements into another crystal's structure, with its cell estimated from like compounds, by learned potentials and a fit to DFT's volumes"}, "values": {"stable_charges": null, "transition_levels": null, "formation_energy_with_fermi_level_at_valence_band_top_eV": null, "formation_energy_with_fermi_level_in_mid_gap_eV": null}, "ground_state": {"method": "r²SCAN", "program": "our DFT code", "energy_above_hull_meV_per_atom": 58, "magnetic_order": "none"}, "notes_on_the_results": {"notes": ["The defect's levels aren't settled, since at a charge of 0 the whole cell rearranged. Started from the same rearrangement, the perfect supercell gains nothing that matters in PBEsol, so the rearrangement is the defect's own, and reaches too far for this cell.", "The study goes on without counting those runs of the defect, so none of the numbers below is settled. As the Fermi level rises through the gap, the defect's charge goes from +4 to +1, then 0. (+4/+1) isn't settled: at a charge of +2, a further electron may well be held like the one before it, but this method can't show by how much. The charge of +1 may not be stable at all, since the state at a charge of +2 may lie lower. (+1/0) isn't settled: at a charge of 0, a state that holds its electron may be missing. It isn't known whether the defect can turn negative.", "At a charge of +1, with one unpaired electron and 52% of the atoms' spin on one At, it has 5 O at 1.80 to 1.99 Å, and 2 O atoms have moved 0.9 to 1.1 Å off their sites. At a charge of +4, it has 6 O at 1.91 to 1.99 Å.", "Formation energy, not settled: 1.25 eV with the Fermi level in mid-gap (−5.35 eV at the valence-band top and 4.07 eV or less at the conduction-band bottom), with a chemical potential, counted from the element at 0 K, of −4.53 eV for Ge, in equilibrium with elemental At, solid At₂O₅ (structure by analogy) and solid GeO₂ from the Materials Project. By these energies the crystal can't form from O₂ at 1000 K and 1 bar (−1.10 eV for O), so, of the growths that its competing phases allow, the one that needs the least of that gas is taken, whether or not it is the best. Where the energy is below zero, the defect would form until it had moved the Fermi level. These energies put the crystal 58 meV per atom above its competing phases of other formulas, so it is taken as level with them, which narrows the chemical potentials' range or fixes them.", "At a charge of +3 the defect can capture a hole from the valence-band top, which frees 2.24 eV. Its luminescence isn't settled, since its levels aren't, so these numbers are only for information. The atoms then rearrange, by 27.9 amu^½ Å in mass-weighted distance, and give 1.29 eV to phonons, so the emission peaks at 0.95 eV. Of that relaxation, 0.22 eV is the correction for the cell's size, mostly for the ions' polarisation beyond it. The motion and its forces are only those within the cell. An atom moves by 1.5 Å or more, so that distance is too long if a like site lies nearer. By the forces that set off that motion, the phonons' mean energy is 39 meV, and so the Huang–Rhys factor is 33. That makes the band 0.53 eV wide at half its height in the cold, and 0.66 eV at 300 K. The two states' parabolas cross 0.17 eV up, which is the classical barrier to capture without light. Any error in HSE06's gap passes into these energies. This capture is at the level (+4/+3), 2.24 eV above the valence-band top and 1.06 eV below the conduction-band bottom. That isn't among the levels above, since the state at a charge of +3 misses being stable by 0.19 eV where it comes nearest. In that state, with one unpaired electron and 54% of the atoms' spin on one At, it has 5 O at 1.80 to 1.96 Å.", "At a charge of 0 at least one starting structure didn't settle, or rearranged the whole cell, and is left out.", "These further numbers aren't settled. Another state at a charge of 0 isn't counted, since the whole cell rearranged. If it is counted, then by r²SCAN's own states, at +4, +3, +2, +1 and 0, (+4/+1) lies 1.25 eV below the conduction-band bottom, (+1/0) lies 1.19 eV below the conduction-band bottom and (+3/+2) lies 0.22 eV inside the conduction band."]}, "run_times": {"this_property": ["Our DFT code, r²SCAN single point (17 atoms, 40 k-points): 19 s on 4 vCPUs (Intel Xeon).", "Our DFT code, HSE06 single point with band energies (17 atoms, 40 k-points, bands at 2 k-points): 2.3 min on 16 vCPUs (Intel Xeon).", "Our DFT code, r²SCAN single point with band energies (17 atoms, 80 k-points, bands at 4 k-points): 17 s on 16 vCPUs (Intel Xeon).", "Our DFT code, r²SCAN DFPT Γ-point phonons, permittivity and Born charges with their ground state (17 atoms, 72 k-points, 384-point k-mesh for the field's response in a reduced basis): 45 min on 16 vCPUs (Intel Xeon).", "pydefect, finite-size charge corrections, 21 runs: 1 to 4 s each on 4 vCPUs, summing to 51 s.", "Its runs, timed or not, include those on the perfect crystal, and any on an element, but not those behind its hull of competing phases."]}}